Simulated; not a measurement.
{"formula": "K3(SeO4)F", "space_group": "I4/mcm", "property": "spin–orbit splittings at the band edges", "method": {"name": "r²SCAN with spin–orbit coupling", "program": "dft", "known_error": "In our tests on 11 semiconductors with no atom heavier than tellurium, r²SCAN's split-off energies were typically 5% under the measured ones (in Carrier and Wei, arXiv:cond-mat/0403409), while its gaps are usually too narrow, and its spin splittings have had only one test against measurement (Sakano et al., arXiv:1205.3005)."}, "notes": ["The bands, and so the gap, were made self-consistent with spin–orbit coupling, with no atom moved.", "The crystal has an inversion, which with time reversal keeps every level twofold, so no band's spins are split.", "Coordinates of k are in the reciprocal axes of the conventional cell.", "The remaining notes are on the crystal's structure and ground state.", "The gap in r²SCAN is typically 20 to 30% too narrow, by our tests."], "structure": {"cell": {"a": 7.282, "c": 11.429}, "sites": [["K", "4a", 0, 0, 0.25], ["K", "8h", 0.1875, 0.6875, 0], ["Se", "4b", 0, 0.5, 0.25], ["O", "16l", 0.1286, 0.6286, 0.3356], ["F", "4c", 0, 0, 0]], "relaxed_in": "r²SCAN", "starting_structure": "a calculated one from the Materials Project"}, "values": {"r²SCAN_gap_without_the_coupling_eV": 4.95, "r²SCAN_gap_with_the_coupling_eV": 4.96, "valence_top_at": "zone-boundary point k = (0.5, 0.5, 0)", "conduction_bottom_at": "Γ", "valence_spin_splitting_meV": 0, "valence_spin_splitting_coefficient_α_eV_Å": 0, "conduction_spin_splitting_meV": 0, "conduction_spin_splitting_coefficient_α_eV_Å": 0}, "ground_state": {"method": "r²SCAN", "program": "dft", "energy_above_hull_meV_per_atom": 0, "magnetic_order": "none"}, "notes_on_the_results": {"notes": ["Without the coupling, neither edge is a threefold level that lies clear of the other bands, so no split-off energy is given."]}, "run_times": {"this_property": ["r²SCAN+SOC single point with band energies (18 atoms, 32 k-points, with a search for the band edges over many further k-points): 12 s on 16 vCPUs (AMD EPYC)."]}}